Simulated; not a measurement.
{"formula": "K2ScP2S7", "space_group": "P-1", "property": "electric field gradients and quadrupole couplings", "method": {"name": "r²SCAN+rVV10", "program": "dft", "known_error": "In our tests on 74 crystals, 83 quadrupole couplings of various elements lay typically 10% from the measured ones, and within 25% four times in five, though small ones can be far off."}, "notes": ["The gradients are for atoms at rest. Vzz is the tensor's principal value of largest size. A coupling is the size of eQVzz/h, for the isotope's tabulated quadrupole moment Q (Stone, IAEA, INDC(NDS)-0833, 2021). A site's number counts its element's sites in the structure's order.", "The remaining notes are on the crystal's structure and ground state.", "The gap in r²SCAN+rVV10 is typically 20 to 30% too narrow, by our tests."], "caution": "Some of these results are doubtful; see the notes after them.", "structure": {"cell": {"a": 6.434, "b": 8.708, "c": 11.736, "alpha": 79.66, "beta": 74.67, "gamma": 69.25}, "sites": [["K", "2i", 0.072, 0.1402, 0.3371], ["K", "2i", 0.1253, 0.2172, 0.9296], ["Sc", "2i", 0.3954, 0.5271, 0.3364], ["P", "2i", 0.307, 0.273, 0.5831], ["P", "2i", 0.4843, 0.6059, 0.9272], ["S", "2i", 0.0232, 0.2039, 0.6436], ["S", "2i", 0.2086, 0.4618, 0.1885], ["S", "2i", 0.2253, 0.5258, 0.5676], ["S", "2i", 0.2549, 0.5871, 0.8443], ["S", "2i", 0.3994, 0.8166, 0.9985], ["S", "2i", 0.4764, 0.2113, 0.4161], ["S", "2i", 0.4843, 0.8069, 0.2987]], "relaxed_in": "r²SCAN+rVV10", "starting_structure": "a guess, made by putting other elements into another crystal's structure, and relaxing or resizing it with learned potentials"}, "values": {"sites": {"K1": {"Vzz_1e21_V_per_m2": 1.96, "asymmetry": 0.33, "isotope": "39K", "quadrupole_coupling_size_MHz": 2.86, "highest_NQR_line_MHz": 1.46}, "K2": {"Vzz_1e21_V_per_m2": -1.5, "asymmetry": 0.11, "isotope": "39K", "quadrupole_coupling_size_MHz": 2.18, "highest_NQR_line_MHz": 1.09}, "Sc": {"Vzz_1e21_V_per_m2": -1.76, "asymmetry": 0.74, "Vzz_axis": "at 40° to its shortest bond (to S)", "isotope": "45Sc", "quadrupole_coupling_size_MHz": 9.38, "highest_NQR_line_MHz": 1.89}, "P1": {"Vzz_1e21_V_per_m2": 1.67, "asymmetry": 0.73}, "P2": {"Vzz_1e21_V_per_m2": -1.12, "asymmetry": 0.83}, "S1": {"Vzz_1e21_V_per_m2": 19.1, "asymmetry": 0.22, "isotope": "33S", "quadrupole_coupling_size_MHz": 32.1, "highest_NQR_line_MHz": 16.2}, "S2": {"Vzz_1e21_V_per_m2": 17.1, "asymmetry": 0.22, "isotope": "33S", "quadrupole_coupling_size_MHz": 28.7, "highest_NQR_line_MHz": 14.5}, "S3": {"Vzz_1e21_V_per_m2": 15.6, "asymmetry": 0.2, "isotope": "33S", "quadrupole_coupling_size_MHz": 26.2, "highest_NQR_line_MHz": 13.2}, "S4": {"Vzz_1e21_V_per_m2": 16.9, "asymmetry": 0.23, "isotope": "33S", "quadrupole_coupling_size_MHz": 28.4, "highest_NQR_line_MHz": 14.3}, "S5": {"Vzz_1e21_V_per_m2": 18.5, "asymmetry": 0.04, "isotope": "33S", "quadrupole_coupling_size_MHz": 31.0, "highest_NQR_line_MHz": 15.5}, "S6": {"Vzz_1e21_V_per_m2": 18.1, "asymmetry": 0.24, "isotope": "33S", "quadrupole_coupling_size_MHz": 30.4, "highest_NQR_line_MHz": 15.4}, "S7": {"Vzz_1e21_V_per_m2": 17.7, "asymmetry": 0.26, "isotope": "33S", "quadrupole_coupling_size_MHz": 29.6, "highest_NQR_line_MHz": 15.0}}}, "ground_state": {"method": "r²SCAN+rVV10", "program": "dft", "energy_above_hull_meV_per_atom": 0, "magnetic_order": "none"}, "notes_on_the_results": {"notes": ["Where the asymmetry is near 1, Vzz's sign and axis say little.", "The remaining notes are on the crystal's structure and ground state.", "The crystal's relaxation moved far from the starting structure.", "The crystal's relaxation began in space group P1 with 24 atoms in the primitive cell, and ended within 0.03 Å of the higher symmetry of space group P-1."]}, "run_times": {"this_property": ["r²SCAN+rVV10 single point with electric field gradients (24 atoms, 80 k-points): 32 s on 16 vCPUs (Intel Xeon)."]}}